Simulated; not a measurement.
{"formula": "NiZnSb", "space_group": "F-43m", "property": "dilute substitutional solute", "of": {"solute": "W"}, "method": {"name": "r²SCAN supercell, relaxed in a fixed cell and corrected for its strain", "program": "dft", "known_error": "In pure non-magnetic metals, plain r²SCAN missed 22 measured heats of solution by 0.13 eV on average and up to 0.5, 32 changes of volume by 0.6 Å³ and up to 3.8, with transition metals' the worst, and 18 bindings with a vacancy by 0.07 eV and up to 0.2, and all three heats at saturation were 0.3 to 0.7 eV too high; no compound was checked."}, "notes": ["One atom of W took the place of one of Zn or Sb or Ni in a supercell of 48 atoms that repeats every 10.2 Å, and the atoms were relaxed in the fixed cell. Each of three unlike sites was calculated.", "The values leave out spin–orbit coupling."], "structure": {"cell": {"a": 5.882}, "sites": [["Ni", "4a", 0, 0, 0], ["Zn", "4c", 0.25, 0.25, 0.25], ["Sb", "4d", 0.75, 0.75, 0.75]], "relaxed_in": "r²SCAN", "starting_structure": "a calculated one from the Materials Project"}, "values": {"replaces": "Zn", "heat_of_solution_from_its_element_eV": 0.95, "chemical_potential_of_the_replaced_atom_for_that_heat_from_its_element_eV": -0.22, "heat_of_solution_at_saturation_eV": 0.95, "change_of_volume_Å3_per_solute_atom": 1.6}, "ground_state": {"method": "r²SCAN", "program": "dft", "energy_above_hull_meV_per_atom": 0, "magnetic_order": "none"}, "notes_on_the_results": {"notes": ["Its heat of solution on Zn is 0.95 eV, counted from bcc W (space group Im-3m). That is for the growth of the host that favours the solute most, with a chemical potential, counted from the element at 0 K, of −0.22 eV for Zn, in equilibrium with solid NiSb from the Materials Project. The heat would be 2.40 eV on Sb and 2.83 eV on Ni, in the growth that favours each. So those differences needn't be site preferences. The W prefers the site of Zn to that of Sb by 1.46 eV where the host is grown poorest in Zn, the site of Zn to that of Sb by 1.40 eV where it is poorest in Sb, and the site of Zn to that of Sb by 1.47 eV where it is poorest in Ni. None of the compounds of W that were calculated would form first in that growth, so the heat at saturation is the same. The higher the heat at saturation, the less dissolves.", "With the W on Zn, relaxing moves the nearest atoms: 4 Ni by 0.08 Å inwards; 6 Sb by 0.01 Å outwards. The W stays on the site, and as nearest neighbours has 4 Ni at 2.47 Å and 6 Sb at 2.95 Å. By the cell's stress and the host's bulk modulus, each atom of W would swell the crystal by 1.6 Å³, or 9% of a mean atom's volume. The W has next to no moment.", "On Sb the W would change the volume by −5.4 Å³, and has 4 Ni at 2.42 Å and 6 Zn at 2.87 Å. On Ni it would change the volume by +14.0 Å³, and has 4 Sb at 2.64 Å and 4 Zn at 2.67 Å.", "No site between the atoms was calculated. Each cell was relaxed again after the W had been pushed 0.3 Å off its place, so that no symmetry could hold it. That gained no more than 0.02 eV. A lower form may still have been missed. Zero-point motion and the entropy of vibrations are left out."]}, "run_times": {"this_property": ["Choice of a supercell: 2 s on 16 vCPUs (Intel Xeon).", "r²SCAN single point, 3 runs (3 atoms, 3,456 k-points): 9 to 10 s each on 4 vCPUs (AMD EPYC), summing to 28 s.", "r²SCAN single point, 6 runs (48 atoms): from 18 s to 48 s (both of those: 3×3×3 k-mesh, spin-polarised) on 16 vCPUs (AMD EPYC), summing to 3.7 min.", "r²SCAN relaxation in a fixed cell, 9 runs (48 atoms, 3×3×3 k-mesh): from 16 s to 86 s (both of those: 5 steps) on 16 vCPUs (AMD EPYC), summing to 6.1 min.", "Together these used 2.6 vCPU-hours.", "Its runs, timed or not, include those on the perfect crystal, but not any shared ones behind its elements' energies and its competing phases."]}}